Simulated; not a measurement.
{"formula": "Ga4SnS7", "space_group": "Pc", "property": "the gap and the moments in HISS, a hybrid with two range separations", "method": {"name": "a middle-range hybrid, starting from the crystal as relaxed in r²SCAN", "program": "dft", "run_in": "HISS", "in_general": "HISS has exact exchange only at middle range (Lucero et al., 2012). Spin–orbit coupling and zero-point motion are left out. Allowing for those, in our tests it usually beat HSE06 in main-group semiconductors above 1.5 eV (tetrahedral ones mostly within 0.3), copper and silver halides, and wide-gap ionic crystals, though there it stays too narrow. Narrower gaps were too wide, and transition-metal oxides' by up to 3 eV. The DFT code gives the levels and the moments, and our own scripts find the band edges among them.", "caveats": ["The authors of HISS fitted its three parameters partly to the band gaps of a small set of solids, and this crystal may have been among them."]}, "notes": ["The DFT code calculated the crystal as relaxed in r²SCAN, with no atom moved, in HISS, which has exact exchange only at middle range, on PBE: at most 36%, where two electrons are 0.8 Å apart, and none where they meet or are far apart."], "values": {"band_gap_by_HISS_in_eV": 3.66, "excess_of_the_least_direct_gap_over_the_band_gap_by_HISS_in_eV": 0.21}, "structure": {"cell": {"a": 7.31, "b": 6.42, "c": 12.515, "beta": 106.36}, "sites": [["Ga", "2a", 0, 0.0605, 0], ["Ga", "2a", 0.2491, 0.4251, 0.508], ["Ga", "2a", 0.3703, 0.2469, 0.2424], ["Ga", "2a", 0.5044, 0.0726, 0.0022], ["Sn", "2a", 0.8489, 0.3677, 0.1984], ["S", "2a", 0.0916, 0.0642, 0.1915], ["S", "2a", 0.2163, 0.2435, 0.9294], ["S", "2a", 0.3629, 0.4198, 0.6924], ["S", "2a", 0.4771, 0.2628, 0.4367], ["S", "2a", 0.6029, 0.0608, 0.1935], ["S", "2a", 0.7325, 0.2586, 0.9565], ["S", "2a", 0.9626, 0.2702, 0.4358]], "relaxed_in": "r²SCAN", "starting_structure": "a measured one from the Crystallography Open Database"}, "notes_on_the_results": {"notes": ["Band gap (HISS): 3.66 eV, indirect, from the zone-boundary point k = (0.5, 0, 0) to Γ. The least direct gap is 3.88 eV, at Γ. r²SCAN's own gap is 2.70 eV, and its least direct gap is 2.91 eV. Here k is in the reciprocal axes of the conventional cell."]}, "run_times": {"this_calculation": ["HISS single point with band energies (24 atoms, 24 k-points, bands at 4 k-points): 2.4 min on 32 vCPUs (AMD EPYC)."]}}